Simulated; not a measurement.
{"formula": "BaMgPtZn2", "space_group": "Imm2", "property": "plasma frequency and Fermi velocity", "method": {"name": "r²SCAN", "program": "The DFT code and BoltzTraP2 26.3.1", "known_error": "In our tests on 28 metals, its plasma frequencies missed the measured ones by 13% in the median and were mostly too high, most of all in the magnets Fe and FeSn, at 1.7 and 2.6 times the measured."}, "notes": ["BoltzTraP2 interpolated the bands from 306 irreducible k-points. The sums over the Fermi surface are at 300 K, without spin–orbit coupling. The plasma frequency is Drude's, unscreened. All electrons are taken to have one mean free path λ, which isn't calculated. Correlations that make electrons heavier are left out."], "structure": {"cell": {"a": 4.371, "b": 4.393, "c": 11.732}, "sites": [["Ba", "2a", 0, 0, 0], ["Mg", "2b", 0, 0.5, 0.2401], ["Pt", "2a", 0, 0, 0.6101], ["Zn", "2a", 0, 0, 0.3859], ["Zn", "2b", 0, 0.5, 0.7404]], "relaxed_in": "r²SCAN", "starting_structure": "a calculated one from the Alexandria database"}, "values": {"plasma_frequency_eV": 4.56, "rms_fermi_velocity_1e5_m_per_s": 6.13, "resistivity_times_mean_free_path_1e-16_ohm_m2": 15.9, "lowest_plasma_frequency_eV": 3.99, "highest_plasma_frequency_eV": 4.96, "resistivity_times_mean_free_path_along_best_axis_1e-16_ohm_m2": 13.0, "resistivity_times_mean_free_path_along_worst_axis_1e-16_ohm_m2": 22.5}, "ground_state": {"method": "r²SCAN", "program": "dft", "energy_above_hull_meV_per_atom": 75, "magnetic_order": "none"}, "notes_on_the_results": {"notes": ["The plasma frequency is 4.96 eV along b, 4.67 along a and 3.99 along c, with a root mean square of 4.56. On their own k-mesh, these sums have 0.48 states per eV and atom at the Fermi level.", "The resistivity times λ is 13.0 × 10⁻¹⁶ Ω m² along b, 14.9 along a and 22.5 along c, with a harmonic mean of 15.9."]}, "run_times": {"this_property": ["r²SCAN single point with band energies, 3 runs (5 atoms, 392 k-points): from 23 s (bands at 143 k-points) to 40 s (bands at 320 k-points) on 4 vCPUs (AMD EPYC), summing to 99 s.", "BoltzTraP2, band interpolation and Boltzmann transport, 2 runs (5 atoms, 5 bands): 10 s (143 irreducible k-points) and 11 s (306 irreducible k-points) on 4 vCPUs (Intel Xeon).", "Together these used 8.0 vCPU-minutes."]}}